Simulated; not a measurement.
{"formula": "La3Al", "space_group": "P6_3/mmc", "property": "plasma frequency and Fermi velocity", "method": {"name": "r²SCAN", "program": "The DFT code and BoltzTraP2 26.3.1", "known_error": "In our tests on 28 metals, its plasma frequencies missed the measured ones by 13% in the median and were mostly too high, most of all in the magnets Fe and FeSn, at 1.7 and 2.6 times the measured."}, "notes": ["BoltzTraP2 interpolated the bands from 1170 irreducible k-points. The sums over the Fermi surface are at 300 K, without spin–orbit coupling. The plasma frequency is Drude's, unscreened. All electrons are taken to have one mean free path λ, which isn't calculated. Correlations that make electrons heavier are left out."], "caution": "The crystal's structure or ground state is in some doubt; see the notes after the results.", "structure": {"cell": {"a": 7.25, "c": 5.439}, "sites": [["La", "6h", 0.8175, 0.635, 0.25], ["Al", "2c", "1/3", "2/3", 0.25]], "relaxed_in": "r²SCAN", "starting_structure": "a calculated one from the Materials Project"}, "values": {"plasma_frequency_eV": 3.53, "rms_fermi_velocity_1e5_m_per_s": 3.6, "resistivity_times_mean_free_path_1e-16_ohm_m2": 15.1, "lowest_plasma_frequency_eV": 2.96, "highest_plasma_frequency_eV": 3.78, "resistivity_times_mean_free_path_along_best_axis_1e-16_ohm_m2": 13.2, "resistivity_times_mean_free_path_along_worst_axis_1e-16_ohm_m2": 21.0}, "ground_state": {"method": "r²SCAN", "program": "dft", "energy_above_hull_meV_per_atom": 0, "magnetic_order": "none"}, "notes_on_the_results": {"notes": ["The plasma frequency is 3.78 eV in the ab plane and 2.96 along c, with a root mean square of 3.53.", "The resistivity times λ is 13.2 × 10⁻¹⁶ Ω m² in the ab plane and 21.0 along c, with a harmonic mean of 15.1.", "The remaining notes are on the crystal's structure and ground state.", "Learned potentials relaxed some other structures of this formula and put them higher, and DFT didn't calculate them, so one may still be lower."]}, "run_times": {"this_property": ["r²SCAN single point with band energies, 2 runs (8 atoms, 252 k-points): 11 s (bands at 40 k-points) and 15 s (bands at 84 k-points) on 4 vCPUs (AMD EPYC).", "r²SCAN single point with band energies, 7 runs (8 atoms, 252 k-points): from 9 s (bands at 320 k-points) to 57 s (bands at 1,170 k-points) on 16 vCPUs, summing to 2.4 min.", "BoltzTraP2, band interpolation and Boltzmann transport, 5 runs (8 atoms, 8 bands): from 5 s (40 irreducible k-points) to 20 s (1,170 irreducible k-points) on 4 vCPUs (AMD EPYC), summing to 42 s.", "Together these used 43 vCPU-minutes."]}}